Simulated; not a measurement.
{"formula": "CdZr4(PO4)6", "space_group": "R-3", "property": "Seebeck coefficient against doping and temperature", "of": {"carriers": "holes"}, "method": {"name": "Boltzmann equation at a constant relaxation time, on r²SCAN's bands with spin–orbit coupling", "program": "The DFT code and BoltzTraP2 26.3.1", "known_error": "In our only tests with gaps over 1 eV in r²SCAN, on three oxides and TiCoSb, whose gaps reach 2.2 eV, it fell short of all 14 measured coefficients, typically by a third."}, "notes": ["BoltzTraP2 interpolated the bands from 38 k-points that symmetry leaves distinct, and misses further points near the edges by about 2 meV.", "Each mass is that of one parabolic band with as many holes and the same conductivity or Seebeck coefficient.", "The values without an axis are for grains of all orientations side by side.", "While one sign of carrier conducts, the coefficient depends on how the relaxation time changes with energy, and not on its length. The second set of values has scattering in proportion to the density of states, which in doped crystals missed measurements by more, nearly always falling short, and sometimes had the wrong sign.", "The highest power factor is sought among the dopings of 10¹⁷ to 10²¹ per cm³ that give the coefficient the carriers' own sign, and leave the Fermi level within 0.5 eV of the gap.", "Doping only moves the Fermi level in the static crystal's bands, which is crude at 10²¹ per cm³. Phonon drag and polarons are left out, and whether the crystal can be so doped or so heated isn't calculated.", "The remaining notes are on the crystal's structure and ground state.", "The gap in r²SCAN is typically 20 to 30% too narrow, by our tests."], "values": {"net_doping_per_cm3": [1e+18, 1e+19, 1e+20, 1e+21], "seebeck_coefficient_microvolt_per_K": {"300 K": [627, 428, 231, 47], "600 K": [708, 510, 312, 122], "900 K": [762, 564, 366, 172]}, "seebeck_coefficient_with_scattering_by_density_of_states_microvolt_per_K": {"300 K": [591, 393, 198, 0], "600 K": [673, 475, 276, 79], "900 K": [725, 527, 328, 131]}, "seebeck_coefficient_by_axis_microvolt_per_K": {"a": {"300 K": [626, 428, 230, 41], "600 K": [704, 506, 308, 116], "900 K": [756, 558, 360, 165]}, "c": {"300 K": [636, 439, 256, 184], "600 K": [799, 601, 405, 222], "900 K": [841, 642, 444, 248]}}, "conductivity_over_relaxation_time_1e18_per_ohm_m_s": {"300 K": [0.0091, 0.091, 0.87, 4.8], "600 K": [0.0039, 0.039, 0.37, 2.6], "900 K": [0.0021, 0.021, 0.2, 1.7]}, "conductivity_over_relaxation_time_by_axis_1e18_per_ohm_m_s": {"a": {"300 K": [0.013, 0.13, 1.3, 7.0], "600 K": [0.0056, 0.056, 0.53, 3.7], "900 K": [0.0029, 0.029, 0.28, 2.3]}, "c": {"300 K": [0.00078, 0.0078, 0.071, 0.56], "600 K": [0.00056, 0.0056, 0.055, 0.52], "900 K": [0.00045, 0.0045, 0.044, 0.42]}}, "fermi_level_below_the_valence_band_top_eV": {"300 K": [-0.13, -0.07, -0.01, 0.08], "600 K": [-0.34, -0.22, -0.1, 0.03], "900 K": [-0.58, -0.4, -0.22, -0.03]}, "conductivity_mass_in_electron_masses": {"300 K": [3.1, 3.1, 3.2, 5.8], "600 K": [7.2, 7.2, 7.5, 11], "900 K": [13, 13, 14, 17]}, "seebeck_mass_in_electron_masses": {"300 K": [2.8, 2.8, 2.7, 1.6], "600 K": [2.6, 2.6, 2.6, 2.3], "900 K": [2.7, 2.7, 2.7, 2.5]}, "highest_power_factor_over_relaxation_time_1e10_W_per_m_K2_s": {"300 K": 4.9, "600 K": 5.1, "900 K": 5.0}, "doping_at_that_power_factor_per_cm3": {"300 K": 2e+20, "600 K": 4e+20, "900 K": 7e+20}, "seebeck_coefficient_at_that_power_factor_microvolt_per_K": {"300 K": 185, "600 K": 196, "900 K": 197}, "gap_of_these_bands_eV": 4.65}, "structure": {"cell": {"a": 8.901, "c": 22.205}, "sites": [["Cd", "3a", 0, 0, 0], ["Zr", "6c", 0, 0, 0.1479], ["Zr", "6c", 0, 0, 0.3643], ["P", "18f", 0.0113, 0.2936, 0.7463], ["O", "18f", 0.0123, 0.1974, 0.8037], ["O", "18f", 0.0259, 0.202, 0.6909], ["O", "18f", 0.028, 0.208, 0.4133], ["O", "18f", 0.0245, 0.8379, 0.9196]], "relaxed_in": "r²SCAN", "starting_structure": "a calculated one from the Materials Project"}, "ground_state": {"method": "r²SCAN", "program": "dft", "energy_above_hull_meV_per_atom": 0, "magnetic_order": "none"}, "notes_on_the_results": {"notes": ["The bands have a gap of 4.65 eV, against a gap of 4.65 eV without spin–orbit coupling.", "Within 0.3 eV of their top, the valence bands have maxima at Γ (one valley), at a point near k = (0, 0.25, 0.19) (one valley, 0.13 eV lower), at Γ (one valley, 0.17 eV lower) and at a point near k = (0.06, 0.4, 0.23) (6 valleys, 0.29 eV lower). Here k is in the reciprocal axes of the conventional cell. Valleys with a barrier of under 15 meV between them count as one."]}, "run_times": {"this_property": ["r²SCAN+SOC single point with band energies, 2 runs (35 atoms, 25 k-points): 45 s (bands at 18 k-points) and 64 s (bands at 52 k-points) on 16 vCPUs (Intel Xeon).", "BoltzTraP2, band interpolation and Boltzmann transport (35 atoms, 27 bands, 38 irreducible k-points): 5 s on 4 vCPUs (AMD EPYC).", "BoltzTraP2, band interpolation and search for valleys (35 atoms, 27 bands, 38 irreducible k-points): 2 s on 4 vCPUs (AMD EPYC).", "Together these used 30 vCPU-minutes."]}}